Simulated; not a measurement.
{"formula": "Sc3IrGa3Sn2", "space_group": "P-62m", "property": "Mössbauer parameters", "of": {"nucleus": "119Sn"}, "method": {"name": "r²SCAN", "program": "dft", "known_error": "In our tests its isomer shifts missed 27 measured ones by 0.12 mm/s on average, and its splittings were typically a quarter off, and too large for tin(II)."}, "notes": ["The parameters are for atoms at rest. Velocities are for the γ ray of 23.87 keV. The splitting has the sign of eQVzz, for the excited level's tabulated quadrupole moment Q of −132 mb (Stone, IAEA, INDC(NDS)-0833, 2021).", "The isomer shift is against CaSnO₃ or SnO₂, from the density at the nucleus by a straight line that is fitted to the measured shifts of 27 sites. How well it ranks similar crystals hasn't been tested.", "Spin–orbit coupling is left out, which can move the gradients at and beside Ir and Sn. In our tests it moved some heavy elements' by next to nothing, and Bi's in Bi₂Se₃ by over half."], "values": {"sites": {"Sn": {"isomer_shift_mm_per_s": 1.74, "quadrupole_splitting_mm_per_s": 1.09, "Vzz_1e21_V_per_m2": -13.1, "asymmetry": 0, "Vzz_axis": "along c"}}}, "structure": {"cell": {"a": 7.01, "c": 4.134}, "sites": [["Sc", "3f", 0.3863, 0, 0], ["Ir", "1a", 0, 0, 0], ["Ga", "3g", 0.772, 0, 0.5], ["Sn", "2d", "1/3", "2/3", 0.5]], "relaxed_in": "r²SCAN", "starting_structure": "a calculated one from the Alexandria database"}, "ground_state": {"method": "r²SCAN", "program": "dft", "energy_above_hull_meV_per_atom": 28, "magnetic_order": "none"}, "notes_on_the_results": {"notes": ["By Löwdin's projections, Sn's valence shell holds 1.28 s and 3.17 p electrons, of which the p orbital along the axis of Vzz holds 1.21 electrons, and the two across it 0.98 each on average. These counts move charge from anions to cations, so they compare only between sites with like neighbours, and to about 0.03 electron. In our tests such counts followed large changes of a gradient, but not always those of about 10%. In a few test crystals an s electron was worth about +3.6 mm/s of shift, and a p electron −0.4."]}, "run_times": {"this_property": ["r²SCAN single point with electric field gradients (9 atoms, 2,880 k-points): 23 s on 16 vCPUs (AMD EPYC).", "r²SCAN single point with electric field gradients (9 atoms, 1,215 k-points): 43 s on 4 vCPUs (AMD EPYC).", "r²SCAN single point (9 atoms, 588 k-points): 51 s on 4 vCPUs (AMD EPYC).", "Together these used 12 vCPU-minutes."]}}